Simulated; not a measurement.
{"formula": "BaCa3Pt", "space_group": "Pmn2_1", "property": "optical response and colour of a metal", "method": {"name": "r²SCAN+rVV10", "program": "dft", "known_error": "In our tests on 21 metals, its reflectance near 633 nm missed the measured one by 4 percentage points in the median, but by 19 to 28 in copper, TiN and AuAl₂, and in an earlier test by 38 in VN."}, "notes": ["The spectrum is that of independent particles, without local fields or spin–orbit coupling. The free electrons' damping isn't calculated, but taken as 0.1 eV. The transitions between bands are smeared by 0.1 eV, and their lifetimes, which would smooth peaks and dips, are left out.", "A reflectance is a flat surface's at normal incidence, and the colour is that of its mirror reflection in daylight. They and ε are means over polarisations. The film is free-standing and has that mean ε, and the sunlight is AM1.5G. The sphere is far smaller than the wavelength, and a value for a range is a mean over photon energy.", "Local fields would change ε most for light polarised perpendicular to its layers.", "The lowest plasmon is taken as the first energy at which ε₁ rises through zero with an ε₂ under 2, or under 5 if that zero is sharp. The strongest peak of energy loss can lie far higher."], "structure": {"cell": {"a": 8.151, "b": 7.145, "c": 6.767}, "sites": [["Ba", "2a", 0, 0.16, 0], ["Ca", "2a", 0, 0.8201, 0.4905], ["Ca", "4b", 0.2479, 0.3468, 0.4912], ["Pt", "2a", 0, 0.5112, 0.2453]], "relaxed_in": "r²SCAN+rVV10", "starting_structure": "a calculated one from the Alexandria database"}, "values": {"unscreened_plasma_energy_of_free_electrons_eV": 1.78, "least_unscreened_plasma_energy_over_polarisations_eV": 1.56, "polarisation_of_plasmon_and_onset": "along c", "lowest_plasmon_eV": 6.87, "interband_onset_eV": null, "reflectance_percent": {"450 nm": 51, "550 nm": 60, "633 nm": 64, "650 nm": 65}, "permittivity_at_633_nm": {"ε1": -7.6, "ε2": 8.1}, "interband_ε2": {"0.5 eV": 61, "0.75 eV": 43, "1 eV": 30, "1.25 eV": 22, "1.5 eV": 16, "2 eV": 7.6, "3 eV": 2.9, "5 eV": 3.2}, "plasmonic_quality_−ε1/ε2_at_633_nm": 0.94, "colour_CIELAB": {"L*": 82, "a*": -1, "b*": 9, "C*": 9}, "sunlight_absorbed_by_an_opaque_piece_percent": 39, "daylight_through_a_10_nm_film_percent": 51, "width_of_hyperbolic_range_eV": 0.0, "absorption_of_a_small_sphere_in_water_um2_per_um3": {"400 to 700 nm": 52, "700 to 1350 nm": 7.1}, "mean_interband_ε2_from_800_to_2500_nm": 33}, "ground_state": {"method": "r²SCAN+rVV10", "program": "dft", "energy_above_hull_meV_per_atom": 40, "magnetic_order": "none"}, "notes_on_the_results": {"notes": ["The free electrons' plasma energy is 1.78 eV (1.8 along a, 1.6 along b and 1.9 along c). The plasmon is given for light polarised along c, where the crystal conducts best. That polarisation's ε₁ first rises through zero at 0.74 eV, but with an ε₂ of 38 that is too damped to count as a plasmon. The lowest zero that is sharp, or has little loss, is the plasmon at 6.87 eV. By axis, the lowest plasmons are: 6.96 eV (a zero at 4.03 eV is too damped) along a, none under 8 eV (a zero at 3.35 eV is too damped) along b and 6.87 eV (a zero at 0.74 eV is too damped) along c.", "Up to 8 eV, the mean ε₂ of the transitions between bands has a local peak of 3.5 at 3.6 eV. For light polarised along c, the ε₂ of the transitions between bands is already over 1 at 0.3 eV, the lowest energy that is looked at, so no onset is given. A clear window, in which it stays under 1 just above the plasmon, is looked for only where the plasmon lies under 5 eV.", "At 633 nm, depending on the polarisation, it reflects 64% along a, 66% along b and 63% along c, a contrast of 3 points.", "Between 0.5 and 5 eV, a small sphere of it in water absorbs with its most prominent peak at 2.84 eV, where its cross-section for each volume is 85 μm² per μm³ and ε is −2.6 + 3.0i for the polarisation that absorbs most. The sphere's plasmon needs ε₁ near −3.5 and a small ε₂.", "From 5.33 eV to 6.01 eV, ε₁ is negative for one polarisation and positive for another, and that is the widest of several such stretches. But to count as hyperbolic it has to be larger in size than ε₂ in both, and no such range is 0.05 eV wide. Within that stretch it comes nearest at 5.92 eV, where ε is 0.12 + 2.5i along a, −0.23 + 2.5i along b and −0.28 + 2.6i along c."]}, "run_times": {"this_property": ["r²SCAN+rVV10 single point with independent-particle optics (10 atoms, 160 k-points, 80-point k-mesh for the optics, 212 bands, k·p interpolation between the k-points): 4.4 min on 4 vCPUs (Intel Xeon)."]}}